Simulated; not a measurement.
{"material": "amorphous SiO₂/largely crystalline HfO₂ with an oxide layer of 50% Nd and 50% P", "family": "dipole layers between amorphous silica and largely crystalline hafnia", "design": {"dopant": "Nd", "codopant": "P", "share": 50}, "added_cations_1e14_per_cm2": {"Nd": 3.63, "P": 3.63}, "method": "Learned potentials made this structure. NEP89 quenched the two films, and PET-MAD relaxed them, and then, with every mass set to 25 u, melted the middle of the stack at 5000 K, held it at 3200 K for 4.5 ps, cooled it to 1400 K in 9 ps and then to 100 K, and relaxed it. r²SCAN in our DFT code at 500 eV (PAW, Γ point, dipole correction) then relaxed it for up to 12 steps, towards 0.12 eV/Å. Atoms tagged 0 stayed where the potentials put them, and those tagged 2 moved as one body. The undoped stacks' and crystalline oxides' values were calculated beforehand in our DFT code, with the same PAW files. A threshold shift is the vacuum step of a blank, which is the same stack with a layer of HfO₂, less this stack's. The learned potential is poor for open 4f shells, so it melted La in place of Nd, and only the DFT relaxation tells the two apart. There Nd is trivalent, with its 4f electrons held in the core, so their levels are left out of the gap. In trials with P alone, no chain of bonds joined the silica to the hafnia in 3 of 16 cells. The shift of such a cell is that of two separate faces with the oxide between them, and not of a bonded gate stack.", "check_against_measurements": "This method missed its check: for six elements, differences between mean shifts were 0.32 V off, where 0.25 was allowed and predicting no change gives 0.44. That supports a large change's direction, and not its size. The other quantities are unchecked. No measured shift was compared for Nd. No measured shift was compared for P.", "limits": "There is no silicon channel, gate metal or fixed charge, and the layer was put at the interface by hand. The potentials have no explicit long-range electrostatics. PET-MAD's energies favour large dipoles more than r²SCAN's do, so it probably exaggerates differences between layers. The slab's free faces can set its gap. The melt's height is fixed by an assumed volume for each oxide, which the added thickness mostly repeats.", "note": "This is one small glass. Its step scatters from glass to glass by 0.6 to 1.2 V, depending on the layer, so only the mean of many is a prediction. A state's shares are as our DFT code divides it among the atoms, and another division would give other shares.", "caution": "Some of these results are doubtful; see the notes after them.", "zero_of_the_shifts": "The blank only adds HfO₂ to HfO₂, which should shift nothing, yet its vacuum step lies 0.26 ± 0.05 V from that of the stack with no layer, for an unknown cause. So the zero of these shifts is unsure by about that much, and those from the blank were mostly more negative than the measured ones.", "threshold_shift_of_all_cells_V": {"mean": -0.519, "standard_error": 0.081, "cells": 128, "mean_from_the_stack_with_no_layer": -0.254}, "r2SCAN": {"vacuum_step_hafnia_less_silica_eV": 0.501, "slab_gap_eV": 3.483, "highest_filled_state_shares": {"O": 0.94, "Si": 0.0, "Hf": 0.05, "Nd": 0.01, "P": 0.0}, "lowest_empty_state_shares": {"O": 0.72, "Si": 0.24, "Hf": 0.0, "Nd": 0.03, "P": 0.0}, "threshold_shift_V": -1.672, "largest_force_left_eV_per_angstrom": 0.094, "dopants": {"Nd": {"effective_coordination_number": 5.48, "oxygen_bond_angstrom": 2.371, "share_of_its_oxygens_on_Si": 0.0, "share_of_its_oxygens_on_Hf": 0.67}, "P": {"effective_coordination_number": 3.89, "oxygen_bond_angstrom": 1.538, "share_of_its_oxygens_on_Si": 0.13, "share_of_its_oxygens_on_Hf": 0.33}}, "Si_O_Si_bridges": 47, "oxygens_on_one_Si": 2, "O_O_bonds": 0}, "structure_from_the_learned_potentials": {"cell_angstrom": [10.5, 10.5, 30.0], "elements": "O O O O O Si Si O O O O O O O Si O O Si O O O Si Si Si Si O O Si O O O Si O Si O O O O O O O Si O O O Si O Si O O Si Si O O Si O Si O O Si Si O O O Si O Si O O Si O Si Hf Hf Hf Hf Hf O O O O Hf O O Hf O Hf Hf Hf O O O O Hf O Hf O O O O O O O O O O O O O O O Hf Hf O Hf O Hf O O O Hf O Hf O O O O Hf O Hf O Hf Hf Hf O O O O O O O O O Hf O O Nd O O O Nd O O O Nd O O O O O O P O Nd P O P P", "tags": "111011110011111000011110100010110000011011011000010000010010110001100001212121212122212122111222111222212211211212212212111122111111212212212211111111111111111111111111", "positions_angstrom": [[3.099, 8.842, 12.838], [2.344, 7.58, 10.654], [2.167, 4.648, 10.184], [6.349, 4.383, 5.888], [7.002, 8.873, 9.58], [3.208, 7.428, 12.056], [1.717, 3.683, 11.391], [4.719, 7.198, 11.544], [3.03, 7.819, 6.24], [0.044, 4.913, 8.618], [10.376, 0.314, 10.034], [8.067, 3.804, 12.239], [6.058, 8.703, 13.612], [5.935, 5.019, 11.551], [2.695, 10.225, 12.147], [4.617, 9.996, 6.408], [5.6, 1.878, 5.894], [1.66, 4.864, 8.674], [2.139, 3.711, 7.642], [0.983, 5.005, 14.65], [7.491, 7.166, 11.514], [6.575, 3.564, 11.572], [2.475, 8.808, 9.564], [7.954, 4.515, 6.152], [6.06, 6.503, 10.992], [3.749, 8.804, 8.589], [10.024, 2.492, 7.574], [2.183, 3.877, 6.021], [6.616, 2.911, 10.077], [4.959, 3.397, 7.967], [1.148, 0.125, 12.5], [9.444, 3.248, 11.591], [3.728, 3.622, 5.591], [8.817, 10.15, 6.288], [9.662, 0.844, 5.556], [1.021, 2.878, 5.426], [1.15, 9.013, 8.586], [5.593, 2.66, 12.481], [6.223, 6.464, 9.378], [2.187, 6.271, 8.079], [0.241, 4.192, 11.987], [4.112, 2.302, 11.923], [5.723, 0.973, 8.366], [9.446, 8.514, 10.135], [2.71, 10.105, 10.523], [6.803, 7.678, 8.439], [1.872, 5.429, 5.613], [10.202, 9.527, 9.07], [5.679, 7.827, 7.27], [3.66, 0.921, 12.618], [5.149, 3.364, 6.339], [10.038, 2.383, 5.946], [9.385, 9.998, 7.789], [8.171, 4.303, 7.767], [5.798, 0.552, 6.784], [4.198, 2.189, 10.287], [9.48, 3.697, 8.515], [8.848, 3.365, 5.406], [9.674, 1.755, 12.152], [4.233, 8.568, 7.075], [7.994, 8.609, 10.877], [9.232, 3.185, 10.005], [7.244, 10.468, 6.405], [8.555, 5.945, 5.635], [9.135, 7.288, 6.355], [1.361, 2.201, 10.837], [5.368, 2.358, 9.157], [8.223, 7.359, 7.714], [0.26, 7.228, 6.532], [1.817, 6.752, 6.568], [8.934, 8.699, 5.553], [0.386, 1.004, 11.369], [1.034, 1.348, 24.158], [5.179, 4.959, 20.452], [3.629, 3.099, 23.073], [0.02, 8.264, 20.4], [8.877, 6.598, 23.05], [4.22, 3.068, 20.865], [2.512, 4.847, 22.778], [1.396, 5.03, 18.761], [7.758, 4.849, 22.765], [0.316, 4.736, 17.063], [5.0, 3.103, 24.547], [7.442, 10.093, 24.583], [6.294, 1.347, 24.169], [9.048, 10.2, 20.895], [3.63, 6.6, 23.07], [7.996, 3.047, 18.283], [8.875, 10.098, 23.049], [2.186, 3.096, 24.594], [9.356, 4.846, 18.724], [3.84, 8.649, 18.763], [3.795, 10.13, 20.96], [6.294, 4.848, 24.167], [10.244, 3.098, 24.525], [1.038, 4.846, 24.16], [3.755, 1.304, 18.874], [6.237, 9.844, 20.209], [1.264, 1.499, 18.67], [5.039, 1.355, 22.588], [5.04, 8.349, 22.586], [7.443, 6.598, 24.581], [2.185, 6.599, 24.587], [1.099, 8.272, 18.602], [7.758, 8.348, 22.762], [10.286, 1.352, 22.568], [6.726, 1.668, 19.273], [9.262, 3.101, 20.89], [10.287, 8.352, 22.57], [7.526, 1.73, 16.51], [9.852, 6.319, 16.311], [6.296, 8.346, 24.165], [7.912, 6.34, 19.205], [7.442, 3.1, 24.583], [1.038, 8.349, 24.158], [6.971, 4.477, 19.644], [3.627, 10.102, 23.07], [4.998, 10.102, 24.542], [3.898, 6.569, 20.946], [2.184, 10.099, 24.591], [2.308, 10.089, 18.81], [9.037, 6.506, 20.907], [5.072, 1.206, 20.375], [6.181, 6.893, 20.01], [10.245, 6.6, 24.524], [4.998, 6.6, 24.546], [1.333, 3.167, 20.572], [4.838, 8.36, 20.482], [4.066, 4.636, 18.863], [2.631, 3.135, 18.985], [1.038, 6.64, 20.79], [0.126, 4.895, 20.482], [8.876, 3.099, 23.05], [10.485, 1.481, 20.399], [2.511, 1.351, 22.775], [10.287, 4.847, 22.572], [9.181, 1.298, 18.806], [2.514, 8.352, 22.777], [5.037, 4.853, 22.587], [1.058, 10.093, 20.426], [10.242, 10.104, 24.524], [7.758, 1.348, 22.772], [8.892, 8.319, 18.991], [7.918, 10.264, 19.22], [2.629, 6.304, 13.122], [1.71, 10.085, 16.873], [1.043, 1.604, 16.199], [5.021, 5.866, 16.526], [2.318, 6.844, 15.683], [7.839, 9.815, 17.06], [3.22, 6.574, 17.855], [7.246, 6.648, 17.314], [2.076, 3.464, 16.983], [6.897, 4.195, 17.02], [10.244, 8.553, 16.672], [9.594, 0.354, 15.729], [7.974, 9.611, 12.193], [8.525, 8.371, 14.339], [9.76, 3.137, 16.846], [7.051, 5.643, 15.015], [7.422, 0.101, 14.573], [1.631, 6.389, 14.4], [0.546, 7.394, 14.0], [9.035, 6.055, 14.085], [6.502, 5.582, 16.449], [3.015, 3.459, 12.33], [7.42, 9.22, 13.708], [8.08, 0.435, 16.009]]}, "structure_after_r2SCAN": {"cell_angstrom": [10.5, 10.5, 30.0], "elements": "O O O O O Si Si O O O O O O O Si O O Si O O O Si Si Si Si O O Si O O O Si O Si O O O O O O O Si O O O Si O Si O O Si Si O O Si O Si O O Si Si O O O Si O Si O O Si O Si Hf Hf Hf Hf Hf O O O O Hf O O Hf O Hf Hf Hf O O O O Hf O Hf O O O O O O O O O O O O O O O Hf Hf O Hf O Hf O O O Hf O Hf O O O O Hf O Hf O Hf Hf Hf O O O O O O O O O Hf O O Nd O O O Nd O O O Nd O O O O O O P O Nd P O P P", "tags": "111011110011111000011110100010110000011011011000010000010010110001100001212121212122212122111222111222212211211212212212111122111111212212212211111111111111111111111111", "positions_angstrom": [[3.173, 8.86, 12.769], [2.376, 7.599, 10.592], [2.21, 4.632, 10.158], [6.349, 4.383, 5.888], [6.984, 8.906, 9.497], [3.311, 7.483, 11.939], [1.704, 3.666, 11.342], [4.804, 7.31, 11.39], [3.03, 7.819, 6.24], [0.044, 4.913, 8.618], [10.345, 0.278, 10.068], [8.069, 3.842, 12.183], [6.078, 8.863, 13.349], [5.914, 5.045, 11.511], [2.728, 10.245, 12.125], [4.617, 9.996, 6.408], [5.6, 1.878, 5.894], [1.66, 4.864, 8.674], [2.139, 3.711, 7.642], [0.884, 5.164, 14.159], [7.556, 7.19, 11.437], [6.565, 3.597, 11.572], [2.474, 8.844, 9.548], [7.954, 4.515, 6.152], [6.114, 6.513, 10.956], [3.749, 8.804, 8.589], [10.024, 2.492, 7.574], [2.183, 3.877, 6.021], [6.604, 2.926, 10.077], [4.959, 3.397, 7.967], [1.189, 0.164, 12.493], [9.425, 3.246, 11.55], [3.728, 3.622, 5.591], [8.817, 10.15, 6.288], [9.662, 0.844, 5.556], [1.021, 2.878, 5.426], [1.15, 9.013, 8.586], [5.58, 2.709, 12.484], [6.29, 6.434, 9.344], [2.187, 6.271, 8.079], [0.22, 4.203, 11.85], [4.115, 2.322, 11.923], [5.723, 0.973, 8.366], [9.457, 8.437, 10.036], [2.701, 10.141, 10.496], [6.803, 7.678, 8.439], [1.872, 5.429, 5.613], [10.202, 9.527, 9.07], [5.679, 7.827, 7.27], [3.706, 0.924, 12.592], [5.149, 3.364, 6.339], [10.038, 2.383, 5.946], [9.385, 9.998, 7.789], [8.171, 4.303, 7.767], [5.798, 0.552, 6.784], [4.191, 2.206, 10.283], [9.48, 3.697, 8.515], [8.848, 3.365, 5.406], [9.693, 1.777, 12.148], [4.233, 8.568, 7.075], [8.01, 8.626, 10.744], [9.202, 3.131, 9.967], [7.244, 10.468, 6.405], [8.555, 5.945, 5.635], [9.135, 7.288, 6.355], [1.349, 2.189, 10.767], [5.368, 2.362, 9.165], [8.223, 7.359, 7.714], [0.26, 7.228, 6.532], [1.817, 6.752, 6.568], [8.934, 8.699, 5.553], [0.391, 1.01, 11.366], [1.335, 1.631, 23.386], [5.466, 5.25, 19.705], [3.93, 3.381, 22.302], [0.308, 8.521, 19.65], [9.178, 6.881, 22.278], [4.5, 3.348, 20.114], [2.813, 5.13, 22.006], [1.654, 5.322, 18.048], [8.058, 5.132, 21.994], [0.523, 5.056, 16.386], [5.3, 3.385, 23.775], [7.742, 10.375, 23.812], [6.594, 1.629, 23.398], [9.354, 10.468, 20.142], [3.93, 6.883, 22.299], [8.202, 3.369, 17.579], [9.176, 10.381, 22.277], [2.487, 3.378, 23.823], [9.6, 5.131, 18.012], [4.132, 8.94, 18.003], [4.072, 10.413, 20.194], [6.595, 5.131, 23.395], [10.545, 3.38, 23.753], [1.339, 5.128, 23.388], [4.025, 1.585, 18.106], [6.514, 10.148, 19.487], [1.538, 1.76, 17.92], [5.34, 1.637, 21.816], [5.34, 8.631, 21.815], [7.744, 6.881, 23.809], [2.485, 6.881, 23.815], [1.406, 8.495, 17.866], [8.059, 8.63, 21.991], [10.587, 1.634, 21.797], [7.011, 1.957, 18.578], [9.534, 3.373, 20.115], [10.588, 8.635, 21.798], [7.727, 2.052, 15.844], [9.871, 6.634, 15.774], [6.596, 8.628, 23.393], [8.181, 6.667, 18.403], [7.743, 3.382, 23.811], [1.339, 8.632, 23.386], [7.255, 4.79, 18.904], [3.928, 10.384, 22.298], [5.299, 10.384, 23.77], [4.171, 6.864, 20.127], [2.484, 10.381, 23.819], [2.583, 10.348, 18.032], [9.324, 6.814, 20.121], [5.324, 1.494, 19.623], [6.508, 7.19, 19.328], [10.546, 6.882, 23.753], [5.299, 6.882, 23.775], [1.608, 3.439, 19.8], [5.144, 8.659, 19.721], [4.323, 4.911, 18.147], [2.909, 3.413, 18.212], [1.332, 6.912, 20.056], [0.388, 5.176, 19.74], [9.176, 3.382, 22.278], [10.776, 1.763, 19.643], [2.812, 1.633, 22.003], [10.587, 5.129, 21.8], [9.461, 1.596, 18.045], [2.814, 8.634, 22.005], [5.338, 5.136, 21.815], [1.341, 10.362, 19.641], [10.543, 10.387, 23.752], [8.058, 1.63, 22.0], [9.2, 8.608, 18.188], [8.186, 10.588, 18.529], [2.792, 6.301, 12.939], [1.875, 10.332, 16.131], [1.112, 1.892, 15.64], [4.986, 6.1, 15.819], [2.103, 6.92, 15.372], [7.996, 10.116, 16.454], [3.37, 6.86, 17.362], [7.226, 6.874, 16.612], [2.255, 3.737, 16.261], [6.914, 4.426, 16.353], [10.453, 8.85, 16.039], [9.728, 0.595, 15.057], [7.962, 9.76, 11.888], [8.578, 8.584, 13.994], [9.916, 3.48, 16.12], [6.985, 5.826, 14.328], [7.46, 0.349, 14.071], [1.607, 6.514, 13.987], [0.661, 7.551, 13.412], [9.038, 6.299, 13.712], [6.462, 5.796, 15.781], [2.959, 3.419, 12.331], [7.43, 9.403, 13.403], [8.241, 0.726, 15.415]]}, "notes_on_the_results": {"known_limit": "Where our DFT code holds a lanthanide's 4f shell in the core, it uses pslibrary's PAW files with an added f projector. That projector was set by agreement with VASP, so a repeat in VASP isn't wholly independent. "}, "run_times": ["melt and quench of 2 cells with the learned potential PET-MAD, 64 runs (168 atoms): 2,090 to 5,038 s each on 4 vCPUs (AMD EPYC, Intel Xeon).", "r²SCAN relaxation in our DFT code, 128 runs (168 atoms): 156 to 801 s each on 16 vCPUs (AMD EPYC, Intel Xeon).", "HSE06 single point in our DFT code, 4 runs (168 atoms): 459 to 855 s each on 16 vCPUs (AMD EPYC, Intel Xeon)."]}